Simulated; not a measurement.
{"formula": "Ba3Au4P2", "space_group": "C2/m", "property": "optical response and colour of a metal", "method": {"name": "r²SCAN+rVV10", "program": "dft", "known_error": "In our tests on 21 metals, its reflectance near 633 nm missed the measured one by 4 percentage points in the median, but by 19 to 28 in copper, TiN and AuAl₂, and in an earlier test by 38 in VN."}, "notes": ["The spectrum is that of independent particles, without local fields or spin–orbit coupling. The free electrons' damping isn't calculated, but taken as 0.1 eV. The transitions between bands are smeared by 0.1 eV, and their lifetimes, which would smooth peaks and dips, are left out.", "A reflectance is a flat surface's at normal incidence, and the colour is that of its mirror reflection in daylight. They and ε are means over polarisations. The film is free-standing and has that mean ε, and the sunlight is AM1.5G. The sphere is far smaller than the wavelength, and a value for a range is a mean over photon energy.", "r²SCAN+rVV10 puts the filled d bands of Au too high, so any transitions from them begin too low, in a true metal by some tenths of an eV.", "The lowest plasmon is taken as the first energy at which ε₁ rises through zero with an ε₂ under 2, or under 5 if that zero is sharp. The strongest peak of energy loss can lie far higher. Over 8 eV ε₁ often grazes zero, so the plasmon can be many eV wide, and another zero could have counted. Its energy hasn't been tested against measurement."], "values": {"unscreened_plasma_energy_of_free_electrons_eV": 3.36, "least_unscreened_plasma_energy_over_polarisations_eV": 0.68, "polarisation_of_plasmon_and_onset": "in the direction in which the crystal conducts best", "lowest_plasmon_eV": 11.08, "interband_onset_eV": null, "reflectance_percent": {"450 nm": 43, "550 nm": 40, "633 nm": 37, "650 nm": 38}, "permittivity_at_633_nm": {"ε1": 6.6, "ε2": 11}, "interband_ε2": {"0.5 eV": 8.1, "0.75 eV": 5.0, "1 eV": 4.8, "1.25 eV": 5.9, "1.5 eV": 8.5, "2 eV": 10, "3 eV": 7.7, "5 eV": 7.6}, "colour_CIELAB": {"L*": 69, "a*": -2, "b*": -3, "C*": 4}, "sunlight_absorbed_by_an_opaque_piece_percent": 59, "daylight_through_a_10_nm_film_percent": 35, "width_of_hyperbolic_range_eV": 0.76, "absorption_of_a_small_sphere_in_water_um2_per_um3": {"400 to 700 nm": 17, "700 to 1350 nm": 6.5}, "mean_interband_ε2_from_800_to_2500_nm": 5.9}, "structure": {"cell": {"a": 11.875, "b": 4.476, "c": 9.079, "beta": 102.62}, "sites": [["Ba", "2a", 0, 0, 0], ["Ba", "4i", 0.3349, 0, 0.3372], ["Au", "4i", 0.0591, 0, 0.3784], ["Au", "4i", 0.2841, 0, 0.9295], ["P", "4i", 0.3929, 0, 0.7166]], "relaxed_in": "r²SCAN+rVV10", "starting_structure": "a calculated one from the Alexandria database"}, "ground_state": {"method": "r²SCAN+rVV10", "program": "dft", "energy_above_hull_meV_per_atom": 28, "magnetic_order": "none"}, "notes_on_the_results": {"notes": ["The free electrons' plasma energy is 3.36 eV (4.6 at 29° from c, 3.5 along b and 0.7 at 41° from a). The plasmon is given for light polarised in the direction in which the crystal conducts best. That polarisation's ε₁ first rises through zero at 1.36 eV, but with an ε₂ of 8.0 that is too damped to count as a plasmon. The lowest zero that is sharp, or has little loss, is the plasmon at 11.08 eV.", "Up to 8 eV, the mean ε₂ of the transitions between bands has local peaks of 13 at 2.4 eV and 7.7 at 5.1 eV. For light polarised in the direction in which the crystal conducts best, the ε₂ of the transitions between bands is already over 1 at 0.3 eV, the lowest energy that is looked at, so no onset is given. A clear window, in which it stays under 1 just above the plasmon, is looked for only where the plasmon lies under 5 eV.", "At 633 nm, by axis, ε is 3.3 + 7.9i at 25° from c, 6.1 + 19i along b and 10 + 5.6i at 38° from a. Depending on the polarisation, the reflectance runs from 31 to 48%, a contrast of 17 points.", "The absorption of a small sphere of it in water has no strong, clear peak between 0.5 and 5 eV, but rises to 51 μm² per μm³ by 5 eV. The sphere's plasmon needs ε₁ near −3.5 and a small ε₂.", "From 0.3 eV, the lowest energy that is looked at, to 1.06 eV the crystal is hyperbolic: ε₁ is negative for one polarisation and positive for another, and in both larger in size than ε₂. The loss matters least at 0.37 eV, where ε is −65 + 25i along b and 8.3 + 1.9i at 41° from a. Its upper end is set by the negative ε₁, and just beyond it ε is −7.7 + 8.0i at 28° from c."]}, "run_times": {"this_property": ["r²SCAN+rVV10 single point with independent-particle optics (9 atoms, 240 k-points, 120-point k-mesh for the optics, 139 bands, k·p interpolation between the k-points): 42 s on 16 vCPUs (AMD EPYC)."]}}